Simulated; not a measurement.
{"series": "On HfF₄(100), BL₃ hands one L to one Hf atom, and leaves with one of the surface's halogen atoms", "what_changes": "the ligand L", "about": "These values are gathered from the members' own records, and the series may have further members that aren't given here. A pair of members is compared in the methods that have both. The methods disagree on it if two put it in opposite orders, each by more than any stated margin, and it's otherwise too close to tell if one is within that margin. Signs are counted likewise. A percentage is null where the mean size is within the margin. Agreement between methods doesn't show that they're right.", "quantities": [{"quantity": "the barrier from the lowest earlier minimum on the surface to the saddle, in eV", "methods_and_checks": ["A model of a step in thermal atomic layer etching. Materials and reagents are varied systematically, so this pair needn't be a known or workable etch. A star marks what is bound to the surface. Each gas is the one written molecule, though some would condense or form dimers, as those of Al and Ga do strongly. Plane-wave PAW DFT on slabs in the DFT code, with no zero-point terms. A learned potential proposed the structures, r²SCAN+rVV10 converged them, and any other method is a single point on those. This sort missed our check against the temperatures at which chlorosilanes begin to exchange Cl for F on fluoride powders, which tests only an order. Over 14 cases, the path's highest point over the free reagent in r²SCAN+rVV10 put 16 of 22 like pairs (73%) in the measured order, where the mark was 75% and chance gives 50%. No other reagent or sort of surface was tested. Si(CH₃)₄, which doesn't react, lay above SiCl₄ on 5 of the 5 fluorides that have both values, where the mark was 5 of 6. No single step's measured barrier was found. RPBE has no dispersion term, so can put a state that dispersion binds, as it does a large adsorbed molecule, far too high. The methods' agreement is therefore also counted without it. A search with twice the effort and another seed led DFT to a highest saddle or a product over 0.1 eV lower in 8 of 28 repeated cases (by up to 1.19 eV), and to another sort of outcome in 3. On bare oxides alone, it found a lower one in 4 of 7. "], "members": [{"member": "Br", "note": "No reliable value was found."}, {"member": "CH₃", "note": "F* + B(CH₃)₃ → CH₃* + BF(CH₃)₂. B goes to a terminal F of the same Hf atom. In r²SCAN+rVV10 this path's own products lie 0.7 eV above the saddle.", "r²SCAN+rVV10": 0.43, "HSE06-D3(BJ)": 0.51, "rev-vdW-DF2": 0.52, "RPBE": 0.76, "ωB97M-V": 0.43}, {"member": "Cl", "note": "F* + BCl₃ → Cl* + BFCl₂. B goes to a terminal F of the same Hf atom.", "r²SCAN+rVV10": 0.29, "HSE06-D3(BJ)": 0.27, "rev-vdW-DF2": 0.25, "RPBE": 0.14, "ωB97M-V": 0.28}], "agreement": {"margin": 0.03, "all methods but RPBE": {"on_each_member's_sign": {"agree": 2, "disagree": 0}, "on_each_pair's_order": {"agree": 1, "disagree": 0}}, "all methods": {"on_each_member's_sign": {"agree": 2, "disagree": 0}, "on_each_pair's_order": {"agree": 1, "disagree": 0}}, "HSE06-D3(BJ) against r²SCAN+rVV10": {"on_each_member's_sign": {"agree": 2, "disagree": 0}, "on_each_pair's_order": {"agree": 1, "disagree": 0}, "mean_difference": 0.03, "mean_absolute_difference_as_percent_of_the_mean_size": 13.9, "mean_absolute_difference_in_changes_between_members_as_percent_of_their_mean_size": 71.4}, "rev-vdW-DF2 against r²SCAN+rVV10": {"on_each_member's_sign": {"agree": 2, "disagree": 0}, "on_each_pair's_order": {"agree": 1, "disagree": 0}, "mean_difference": 0.025, "mean_absolute_difference_as_percent_of_the_mean_size": 18.1, "mean_absolute_difference_in_changes_between_members_as_percent_of_their_mean_size": 92.9}, "ωB97M-V against r²SCAN+rVV10": {"on_each_member's_sign": {"agree": 2, "disagree": 0}, "on_each_pair's_order": {"agree": 1, "disagree": 0}, "mean_difference": -0.005, "mean_absolute_difference_as_percent_of_the_mean_size": 1.4, "mean_absolute_difference_in_changes_between_members_as_percent_of_their_mean_size": 7.1}, "RPBE against r²SCAN+rVV10": {"on_each_member's_sign": {"agree": 2, "disagree": 0}, "on_each_pair's_order": {"agree": 1, "disagree": 0}, "mean_difference": 0.09, "mean_absolute_difference_as_percent_of_the_mean_size": 66.7, "mean_absolute_difference_in_changes_between_members_as_percent_of_their_mean_size": 342.9}}}, {"quantity": "the largest rise on the whole way from the reactants to the products, any desorption included, in eV", "methods_and_checks": ["A model of a step in thermal atomic layer etching. Materials and reagents are varied systematically, so this pair needn't be a known or workable etch. A star marks what is bound to the surface. Each gas is the one written molecule, though some would condense or form dimers, as those of Al and Ga do strongly. Plane-wave PAW DFT on slabs in the DFT code, with no zero-point terms. A learned potential proposed the structures, r²SCAN+rVV10 converged them, and any other method is a single point on those. This sort missed our check against the temperatures at which chlorosilanes begin to exchange Cl for F on fluoride powders, which tests only an order. Over 14 cases, the path's highest point over the free reagent in r²SCAN+rVV10 put 16 of 22 like pairs (73%) in the measured order, where the mark was 75% and chance gives 50%. No other reagent or sort of surface was tested. Si(CH₃)₄, which doesn't react, lay above SiCl₄ on 5 of the 5 fluorides that have both values, where the mark was 5 of 6. No single step's measured barrier was found. RPBE has no dispersion term, so can put a state that dispersion binds, as it does a large adsorbed molecule, far too high. The methods' agreement is therefore also counted without it. A search with twice the effort and another seed led DFT to a highest saddle or a product over 0.1 eV lower in 8 of 28 repeated cases (by up to 1.19 eV), and to another sort of outcome in 3. On bare oxides alone, it found a lower one in 4 of 7. "]}, {"quantity": "the saddle's energy from the gas, in eV", "methods_and_checks": ["A model of a step in thermal atomic layer etching. Materials and reagents are varied systematically, so this pair needn't be a known or workable etch. A star marks what is bound to the surface. Each gas is the one written molecule, though some would condense or form dimers, as those of Al and Ga do strongly. Plane-wave PAW DFT on slabs in the DFT code, with no zero-point terms. A learned potential proposed the structures, r²SCAN+rVV10 converged them, and any other method is a single point on those. This sort missed our check against the temperatures at which chlorosilanes begin to exchange Cl for F on fluoride powders, which tests only an order. Over 14 cases, the path's highest point over the free reagent in r²SCAN+rVV10 put 16 of 22 like pairs (73%) in the measured order, where the mark was 75% and chance gives 50%. No other reagent or sort of surface was tested. Si(CH₃)₄, which doesn't react, lay above SiCl₄ on 5 of the 5 fluorides that have both values, where the mark was 5 of 6. No single step's measured barrier was found. RPBE has no dispersion term, so can put a state that dispersion binds, as it does a large adsorbed molecule, far too high. The methods' agreement is therefore also counted without it. A search with twice the effort and another seed led DFT to a highest saddle or a product over 0.1 eV lower in 8 of 28 repeated cases (by up to 1.19 eV), and to another sort of outcome in 3. On bare oxides alone, it found a lower one in 4 of 7. "], "members": [{"member": "Br", "note": "F* + BBr₃ → Br* + BFBr₂. B goes to a terminal F of the same Hf atom. In r²SCAN+rVV10 another proposed path, which wasn't followed, has a saddle 0.4 eV lower. Its own record lists a doubt.", "r²SCAN+rVV10": -0.32, "HSE06-D3(BJ)": -0.31, "rev-vdW-DF2": -0.12, "RPBE": 0.72, "ωB97M-V": -0.35}, {"member": "CH₃", "note": "F* + B(CH₃)₃ → CH₃* + BF(CH₃)₂. B goes to a terminal F of the same Hf atom. In r²SCAN+rVV10 this path's own products lie 0.7 eV above the saddle.", "r²SCAN+rVV10": 0.01, "HSE06-D3(BJ)": 0.15, "rev-vdW-DF2": 0.29, "RPBE": 1.32, "ωB97M-V": 0.03}, {"member": "Cl", "note": "F* + BCl₃ → Cl* + BFCl₂. B goes to a terminal F of the same Hf atom.", "r²SCAN+rVV10": -0.31, "HSE06-D3(BJ)": -0.24, "rev-vdW-DF2": -0.13, "RPBE": 0.68, "ωB97M-V": -0.33}], "agreement": {"margin": 0.03, "all methods but RPBE": {"on_each_member's_sign": {"agree": 2, "disagree": 0, "too_close_to_tell": 1}, "on_each_pair's_order": {"agree": 2, "disagree": 0, "too_close_to_tell": 1}}, "all methods": {"on_each_member's_sign": {"agree": 0, "disagree": 2, "too_close_to_tell": 1}, "on_each_pair's_order": {"agree": 2, "disagree": 1}}, "HSE06-D3(BJ) against r²SCAN+rVV10": {"on_each_member's_sign": {"agree": 2, "disagree": 0, "too_close_to_tell": 1}, "on_each_pair's_order": {"agree": 2, "disagree": 0, "too_close_to_tell": 1}, "mean_difference": 0.0733, "mean_absolute_difference_as_percent_of_the_mean_size": 34.4, "mean_absolute_difference_in_changes_between_members_as_percent_of_their_mean_size": 39.4}, "rev-vdW-DF2 against r²SCAN+rVV10": {"on_each_member's_sign": {"agree": 2, "disagree": 0, "too_close_to_tell": 1}, "on_each_pair's_order": {"agree": 2, "disagree": 0, "too_close_to_tell": 1}, "mean_difference": 0.22, "mean_absolute_difference_as_percent_of_the_mean_size": 103.1, "mean_absolute_difference_in_changes_between_members_as_percent_of_their_mean_size": 30.3}, "ωB97M-V against r²SCAN+rVV10": {"on_each_member's_sign": {"agree": 2, "disagree": 0, "too_close_to_tell": 1}, "on_each_pair's_order": {"agree": 2, "disagree": 0, "too_close_to_tell": 1}, "mean_difference": -0.01, "mean_absolute_difference_as_percent_of_the_mean_size": 10.9, "mean_absolute_difference_in_changes_between_members_as_percent_of_their_mean_size": 15.2}, "RPBE against r²SCAN+rVV10": {"on_each_member's_sign": {"agree": 0, "disagree": 2, "too_close_to_tell": 1}, "on_each_pair's_order": {"agree": 2, "disagree": 0, "too_close_to_tell": 1}, "mean_difference": 1.11, "mean_absolute_difference_as_percent_of_the_mean_size": 521.9, "mean_absolute_difference_in_changes_between_members_as_percent_of_their_mean_size": 97.0}}}, {"quantity": "the adsorption energy, in eV", "methods_and_checks": ["A model of a step in thermal atomic layer etching. Materials and reagents are varied systematically, so this pair needn't be a known or workable etch. A star marks what is bound to the surface. Each gas is the one written molecule, though some would condense or form dimers, as those of Al and Ga do strongly. Plane-wave PAW DFT on slabs in the DFT code, with no zero-point terms. A learned potential proposed the structures, r²SCAN+rVV10 converged them, and any other method is a single point on those. This sort missed our check against the temperatures at which chlorosilanes begin to exchange Cl for F on fluoride powders, which tests only an order. Over 14 cases, the path's highest point over the free reagent in r²SCAN+rVV10 put 16 of 22 like pairs (73%) in the measured order, where the mark was 75% and chance gives 50%. No other reagent or sort of surface was tested. Si(CH₃)₄, which doesn't react, lay above SiCl₄ on 5 of the 5 fluorides that have both values, where the mark was 5 of 6. No single step's measured barrier was found. RPBE has no dispersion term, so can put a state that dispersion binds, as it does a large adsorbed molecule, far too high. The methods' agreement is therefore also counted without it. A search with twice the effort and another seed led DFT to a highest saddle or a product over 0.1 eV lower in 8 of 28 repeated cases (by up to 1.19 eV), and to another sort of outcome in 3. On bare oxides alone, it found a lower one in 4 of 7. "], "members": [{"member": "Br", "note": "F* + BBr₃ → Br* + BFBr₂. The gas is bound as an adduct, by its B to the surface's F. Its own record lists a doubt.", "r²SCAN+rVV10": -0.73, "HSE06-D3(BJ)": -0.61, "rev-vdW-DF2": -0.37, "RPBE": 0.81, "ωB97M-V": -0.7}, {"member": "CH₃", "note": "F* + B(CH₃)₃ → CH₃* + BF(CH₃)₂.", "r²SCAN+rVV10": -0.42, "HSE06-D3(BJ)": -0.36, "rev-vdW-DF2": -0.24, "RPBE": 0.56, "ωB97M-V": -0.4}, {"member": "Cl", "note": "F* + BCl₃ → Cl* + BFCl₂.", "r²SCAN+rVV10": -0.6, "HSE06-D3(BJ)": -0.5, "rev-vdW-DF2": -0.37, "RPBE": 0.53, "ωB97M-V": -0.61}], "agreement": {"margin": 0.03, "all methods but RPBE": {"on_each_member's_sign": {"agree": 3, "disagree": 0}, "on_each_pair's_order": {"agree": 2, "disagree": 0, "too_close_to_tell": 1}}, "all methods": {"on_each_member's_sign": {"agree": 0, "disagree": 3}, "on_each_pair's_order": {"agree": 0, "disagree": 2, "too_close_to_tell": 1}}, "HSE06-D3(BJ) against r²SCAN+rVV10": {"on_each_member's_sign": {"agree": 3, "disagree": 0}, "on_each_pair's_order": {"agree": 3, "disagree": 0}, "mean_difference": 0.0933, "mean_absolute_difference_as_percent_of_the_mean_size": 16.0, "mean_absolute_difference_in_changes_between_members_as_percent_of_their_mean_size": 19.4}, "rev-vdW-DF2 against r²SCAN+rVV10": {"on_each_member's_sign": {"agree": 3, "disagree": 0}, "on_each_pair's_order": {"agree": 2, "disagree": 0, "too_close_to_tell": 1}, "mean_difference": 0.257, "mean_absolute_difference_as_percent_of_the_mean_size": 44.0, "mean_absolute_difference_in_changes_between_members_as_percent_of_their_mean_size": 58.1}, "ωB97M-V against r²SCAN+rVV10": {"on_each_member's_sign": {"agree": 3, "disagree": 0}, "on_each_pair's_order": {"agree": 3, "disagree": 0}, "mean_difference": 0.0133, "mean_absolute_difference_as_percent_of_the_mean_size": 3.4, "mean_absolute_difference_in_changes_between_members_as_percent_of_their_mean_size": 12.9}, "RPBE against r²SCAN+rVV10": {"on_each_member's_sign": {"agree": 0, "disagree": 3}, "on_each_pair's_order": {"agree": 0, "disagree": 2, "too_close_to_tell": 1}, "mean_difference": 1.22, "mean_absolute_difference_as_percent_of_the_mean_size": 208.6, "mean_absolute_difference_in_changes_between_members_as_percent_of_their_mean_size": 180.6}}}, {"quantity": "the reaction energy, in eV", "methods_and_checks": ["A model of a step in thermal atomic layer etching. Materials and reagents are varied systematically, so this pair needn't be a known or workable etch. A star marks what is bound to the surface. Each gas is the one written molecule, though some would condense or form dimers, as those of Al and Ga do strongly. Plane-wave PAW DFT on slabs in the DFT code, with no zero-point terms. A learned potential proposed the structures, r²SCAN+rVV10 converged them, and any other method is a single point on those. This sort missed our check against the temperatures at which chlorosilanes begin to exchange Cl for F on fluoride powders, which tests only an order. Over 14 cases, the path's highest point over the free reagent in r²SCAN+rVV10 put 16 of 22 like pairs (73%) in the measured order, where the mark was 75% and chance gives 50%. No other reagent or sort of surface was tested. Si(CH₃)₄, which doesn't react, lay above SiCl₄ on 5 of the 5 fluorides that have both values, where the mark was 5 of 6. No single step's measured barrier was found. RPBE has no dispersion term, so can put a state that dispersion binds, as it does a large adsorbed molecule, far too high. The methods' agreement is therefore also counted without it. A search with twice the effort and another seed led DFT to a highest saddle or a product over 0.1 eV lower in 8 of 28 repeated cases (by up to 1.19 eV), and to another sort of outcome in 3. On bare oxides alone, it found a lower one in 4 of 7. "], "members": [{"member": "Br", "note": "F* + BBr₃ → Br* + BFBr₂. Its own record lists a doubt.", "r²SCAN+rVV10": -0.45, "HSE06-D3(BJ)": -0.48, "rev-vdW-DF2": -0.37, "RPBE": -0.21, "ωB97M-V": -0.48}, {"member": "CH₃", "note": "F* + B(CH₃)₃ → CH₃* + BF(CH₃)₂.", "r²SCAN+rVV10": 0.7, "HSE06-D3(BJ)": 0.64, "rev-vdW-DF2": 0.73, "RPBE": 0.81, "ωB97M-V": 0.65}, {"member": "Cl", "note": "F* + BCl₃ → Cl* + BFCl₂.", "r²SCAN+rVV10": -0.37, "HSE06-D3(BJ)": -0.39, "rev-vdW-DF2": -0.3, "RPBE": -0.18, "ωB97M-V": -0.39}], "agreement": {"margin": 0.03, "all methods but RPBE": {"on_each_member's_sign": {"agree": 3, "disagree": 0}, "on_each_pair's_order": {"agree": 3, "disagree": 0}}, "all methods": {"on_each_member's_sign": {"agree": 3, "disagree": 0}, "on_each_pair's_order": {"agree": 2, "disagree": 0, "too_close_to_tell": 1}}, "HSE06-D3(BJ) against r²SCAN+rVV10": {"on_each_member's_sign": {"agree": 3, "disagree": 0}, "on_each_pair's_order": {"agree": 3, "disagree": 0}, "mean_difference": -0.0367, "mean_absolute_difference_as_percent_of_the_mean_size": 7.2, "mean_absolute_difference_in_changes_between_members_as_percent_of_their_mean_size": 3.5}, "rev-vdW-DF2 against r²SCAN+rVV10": {"on_each_member's_sign": {"agree": 3, "disagree": 0}, "on_each_pair's_order": {"agree": 3, "disagree": 0}, "mean_difference": 0.06, "mean_absolute_difference_as_percent_of_the_mean_size": 11.8, "mean_absolute_difference_in_changes_between_members_as_percent_of_their_mean_size": 4.3}, "ωB97M-V against r²SCAN+rVV10": {"on_each_member's_sign": {"agree": 3, "disagree": 0}, "on_each_pair's_order": {"agree": 3, "disagree": 0}, "mean_difference": -0.0333, "mean_absolute_difference_as_percent_of_the_mean_size": 6.6, "mean_absolute_difference_in_changes_between_members_as_percent_of_their_mean_size": 2.6}, "RPBE against r²SCAN+rVV10": {"on_each_member's_sign": {"agree": 3, "disagree": 0}, "on_each_pair's_order": {"agree": 2, "disagree": 0, "too_close_to_tell": 1}, "mean_difference": 0.18, "mean_absolute_difference_as_percent_of_the_mean_size": 35.5, "mean_absolute_difference_in_changes_between_members_as_percent_of_their_mean_size": 11.3}}}]}